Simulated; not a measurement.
{"formula": "Sc8Ni2Ir", "space_group": "C2/m", "property": "Mössbauer parameters", "of": {"nucleus": "193Ir"}, "method": {"name": "r²SCAN", "program": "dft", "known_error": "These runs use's own PAW data, which differ from the ground state's."}, "notes": ["Spin–orbit coupling is left out, which can move the gradients at and beside Ir. In our tests it moved some heavy elements' by next to nothing, and Bi's in Bi₂Se₃ by over half."], "values": {"sites": {"Ir": {"isomer_shift_mm_per_s": 2.4, "quadrupole_splitting_mm_per_s": 2.29, "Vzz_1e21_V_per_m2": 14.0, "asymmetry": 0.61, "Vzz_axis": "at 37° to its shortest bond (to Sc)"}}}, "structure": {"cell": {"a": 15.691, "b": 4.68, "c": 6.246, "beta": 109.2}, "sites": [["Sc", "4i", 0.0979, 0, 0.4514], ["Sc", "4i", 0.1719, 0, 0.9739], ["Sc", "4i", 0.3047, 0, 0.6916], ["Sc", "4i", 0.4666, 0, 0.2079], ["Ni", "4i", 0.3182, 0, 0.3063], ["Ir", "2a", 0, 0, 0]], "relaxed_in": "r²SCAN", "starting_structure": "a guess, made by putting other elements into another crystal's structure, and relaxing or resizing it with learned potentials"}, "ground_state": {"method": "r²SCAN", "program": "dft", "energy_above_hull_meV_per_atom": 0, "magnetic_order": "none"}, "notes_on_the_results": {"notes": ["The parameters are for atoms at rest. Velocities are for the γ ray of 73 keV. The splitting has the sign of eQVzz, for the ground level's tabulated quadrupole moment Q of +751 mb (Stone, IAEA, INDC(NDS)-0833, 2021).", "By Löwdin's projections in the DFT code, Ir's d orbitals hold 8.12 electrons, and dxy + dx²−y² − (dxz + dyz)/2 − dz² is 0.00, with z along the axis of Vzz. These counts move charge from anions to cations, so they compare only between sites with like neighbours, and to about 0.03 electron. A positive imbalance makes Vzz more positive, but uneven p orbitals, which aren't counted, often outweigh it.", "The isomer shift is against Ir metal, from the density at the nucleus by a straight line that is fitted to the measured shifts of 7 sites. So few sites make the known error itself unsure, and five of them are complex ions, which we calculated in salts of our own choice."]}, "run_times": {"this_property": ["r²SCAN single point with electric field gradients (11 atoms, 960 k-points): 2.5 min on 4 vCPUs (Intel Xeon).", "r²SCAN single point with electric field gradients on a coarser k-mesh as a check (11 atoms, 432 k-points): 43 s on 4 vCPUs (Intel Xeon).", "r²SCAN single point (11 atoms, 432 k-points): 20 s on 16 vCPUs (AMD EPYC).", "Together these used 18 vCPU-minutes."]}}